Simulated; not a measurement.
{"material": "amorphous Si₂₅Sb₁₀As₇Se₅₈", "nominal_atomic_percent": {"As": 7.0, "Sb": 10.0, "Se": 58.0, "Si": 25.0}, "how_its_cells_were_made": "A learned potential (a NEP) cooled 6 melts of about 100 atoms (starting temperature 1200 K) at 0.7 K/ps, under 0.3 GPa, and another, PET-MAD, annealed them. VASP, in r²SCAN+rVV10 without spin, then relaxed each glass's atoms and volume at 0 K. The melts were cooled under a load, which was chosen to bring six trial glasses near their measured densities. So fast a quench leaves more disorder than a real glass has, and the composition may really crystallise or unmix.", "cell": "Number 2 of 6. One cell's values scatter about the glass's.", "atoms_in_the_cell": {"As": 7, "Sb": 11, "Se": 58, "Si": 25}, "structure": {"method": "A learned potential's quench, last relaxed in r²SCAN+rVV10 by our DFT code.", "cubic_cell_side_angstrom": 14.58, "positions_angstrom": {"As": [[7.56, 5.1, 8.08], [11.66, 7.16, 1.11], [10.27, 2.32, 10.12], [8.72, 11.77, 3.81], [10.27, 13.99, 12.69], [8.76, 2.87, 8.34], [2.96, 4.12, 6.32]], "Sb": [[11.23, 11.07, 4.18], [8.29, 12.54, 11.58], [4.29, 10.38, 10.78], [5.64, 7.46, 0.06], [0.73, 4.02, 10.43], [13.09, 6.01, 13.69], [1.99, 8.95, 9.58], [11.12, 7.97, 10.11], [7.19, 1.01, 1.62], [5.59, 4.28, 5.49], [10.76, 12.75, 0.47]], "Se": [[13.71, 1.93, 10.18], [12.68, 13.63, 5.06], [8.09, 6.86, 9.57], [0.09, 9.96, 4.53], [3.41, 4.61, 12.95], [9.86, 7.59, 12.42], [7.81, 4.41, 12.23], [1.53, 7.58, 12.72], [13.22, 9.12, 11.17], [11.57, 10.48, 14.06], [13.42, 12.75, 11.57], [1.0, 2.23, 3.47], [11.63, 4.12, 3.12], [9.73, 0.71, 2.39], [1.5, 13.01, 2.81], [0.04, 6.28, 3.93], [0.86, 0.94, 7.12], [5.25, 6.85, 5.95], [1.18, 0.35, 13.16], [13.93, 8.05, 7.4], [0.2, 11.84, 7.84], [2.76, 2.38, 10.02], [8.5, 4.71, 1.0], [5.53, 4.32, 9.4], [4.31, 10.91, 1.01], [6.69, 1.15, 11.2], [11.9, 13.96, 8.5], [8.43, 8.93, 6.36], [7.81, 12.32, 7.72], [7.41, 13.16, 0.73], [11.48, 7.67, 4.64], [7.21, 7.86, 2.85], [12.1, 2.61, 6.63], [0.4, 4.91, 0.57], [4.58, 13.51, 12.78], [0.07, 4.61, 8.0], [11.26, 5.12, 10.2], [2.94, 6.48, 9.51], [7.12, 10.65, 13.15], [5.58, 4.35, 2.88], [8.62, 5.49, 4.89], [6.59, 0.24, 4.06], [11.56, 3.91, 13.88], [9.28, 0.61, 6.07], [0.87, 11.21, 14.19], [5.96, 9.42, 9.08], [5.38, 11.03, 5.63], [3.79, 1.12, 1.23], [3.56, 0.43, 5.0], [10.22, 11.1, 10.51], [9.27, 1.36, 13.71], [4.2, 12.53, 9.09], [11.29, 10.66, 6.74], [2.77, 9.39, 7.16], [5.28, 1.23, 7.73], [3.37, 7.12, 1.3], [5.24, 7.73, 12.05], [13.0, 14.09, 0.62]], "Si": [[2.45, 12.26, 0.86], [7.65, 11.07, 5.81], [12.72, 12.39, 7.05], [12.05, 10.92, 11.91], [3.01, 14.16, 14.28], [10.78, 4.96, 1.16], [8.63, 2.33, 11.72], [13.68, 7.97, 5.15], [5.71, 11.36, 7.92], [5.73, 12.12, 14.22], [6.68, 2.24, 9.23], [14.34, 13.15, 13.63], [9.32, 5.75, 11.2], [11.49, 0.43, 6.52], [2.45, 0.5, 3.02], [2.17, 6.03, 14.32], [3.34, 6.55, 11.75], [7.53, 5.57, 2.86], [7.3, 7.4, 5.1], [2.04, 2.05, 5.51], [12.48, 6.23, 3.11], [13.95, 2.45, 7.99], [0.6, 9.87, 6.75], [8.75, 14.14, 4.11], [3.92, 3.03, 8.2]]}}, "density": {"method": "The volume that VASP's r²SCAN+rVV10 gave after the learned potential's quench.", "known_error": "It was about 4% under the measured density in 32 chalcogenide glasses and films.", "g_per_cm3": 3.83}, "thermal_conductivity": {"method": "Calculated by the harmonic theory of Allen and Feldman, in r²SCAN+rVV10 without spin, by our plane-wave PAW DFT code. That relaxed the cell's atoms again at its volume, to 0.003 eV/Å, and found its force constants by perturbation theory, at 300 eV and Γ. They were interpolated to 4×4×4 wavevectors. The long-ranged forces of the Born charges are left out in this cell, where the filled and empty levels at that k-point, which may be a defect's, lie within 0.5 eV, and the levels there are smeared by 0.05 eV. A mode's diffusivity sums its couplings to the others by the heat flux, and we gave that sum's delta function a Gaussian's standard deviation of 0.46 meV, which is four spacings of the lower half of the modes. The modes have Bose–Einstein statistics, and the structure is frozen at every temperature. Anharmonicity, the long free paths of sound waves, any electrons' heat and a film's interfaces are left out.", "known_error": "It usually reads low, and it failed its check on changes. For about 35 chalcogenide glasses and films at room temperature, it gave a median of about 0.75 of the measured value, and 0.6 to 1.15 for eight in ten. Most bulk selenides read about 0.7, as did Ge₂Sb₂Te₅, the best-measured film, while one laboratory's films and two Te-rich glasses mostly read high. It followed the changes among bulk Ge–Ga–Se glasses, but among like tellurides it did worse than assuming none. Other temperatures are unchecked, and many such glasses soften or crystallise below 600 K.", "cautions": ["Some of these results are doubtful; see the notes after them."], "at_300_k_w_per_m_k": 0.132, "along_x_y_and_z_at_300_k_w_per_m_k": [0.163, 0.111, 0.123], "by_temperature_w_per_m_k": {"100 K": 0.117, "150 K": 0.124, "200 K": 0.128, "250 K": 0.131, "300 K": 0.132, "400 K": 0.134, "500 K": 0.135, "600 K": 0.136}, "notes_on_the_results": {"cautions": ["In this cell, some interpolated modes away from Γ are imaginary, and are left out."]}}, "run_times": ["r²SCAN+rVV10 relaxation, perturbation theory and Allen–Feldman sums in our DFT code (101 atoms): 1,535 s on 16 vCPUs (AMD EPYC)."]}